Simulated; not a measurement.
{"material": "β-Al₁.₂₅Ga₀.₇₅O₃/β-Al₀.₇₅In₀.₂₅GaO₃ on β-Ga₂O₃(010)", "family": "junctions of β-Ga₂O₃'s alloys", "design": {"substrate": "beta-Ga2O3", "face": "010", "first": "beta-Al1.25Ga0.75O3", "second": "beta-Al0.75In0.25GaO3"}, "junction": "β-Al₁.₂₅Ga₀.₇₅O₃/β-Al₀.₇₅In₀.₂₅GaO₃ on β-Ga₂O₃(010)", "structure": "β-gallia", "substrate": "β-Ga₂O₃", "face": "(010)", "method": {"program": "dft", "version": "0.2.0 for most permittivities and relaxations of superlattices", "settings": "PAW at 520 eV. Each layer is relaxed in r²SCAN as a strained bulk crystal. Its band edges are those of a dielectric-dependent hybrid, which is PBE0 with its share of exact exchange set once to the inverse of the layer's electronic permittivity in r²SCAN. r²SCAN adds the shifts from a finer k-mesh and from spin–orbit coupling. The potentials at the atoms of an r²SCAN superlattice line up the two layers, whose middles are held while the interfaces relax, and the barriers are the mean of its two interfaces'."}, "check_against_measurements": {"summary": "The barrier for electrons was compared with 10 measured junctions of β-(Al,Ga)₂O₃ on β-Ga₂O₃ (Bhuiyan et al., 2020, 2021 and 2023; Wakabayashi et al., 2018), each a valence offset from photoemission plus measured gaps, with up to 52% Al, which was rounded to eighths. Its mean error was 0.07 eV in a value and 0.12 eV in a change between two junctions, but nine of the ten come from one laboratory and are uncertain by 0.15 to 0.2 eV, and four are on (100), which isn't offered here since its calculated value depends by up to 0.2 eV on where the alloy's cell is cut. The barrier for holes, on which the type of alignment rests, failed its check, and the face's effect, alloys with In or more Al, other substrates and the gaps are unchecked.", "properties": {"barrier for electrons": {"bar": "met", "least_change_taken_as_resolved": "0.2 eV"}}, "failed": {"barrier for holes": "an error in a change of 0.133 eV, against a bar of 0.06 and 0.125 for predicting no change"}}, "warnings": "An alloy is one small ordered cell, the interfaces are undoped, and the atoms don't vibrate. Whether a layer could be grown, or would relax its strain, separate or take another structure, is untested.", "definitions": "The barrier for electrons is the second layer's conduction edge less the first's, and that for holes is the first's valence edge less the second's. Of the four methods, the last is the result, and the only one that the check against measurements speaks of. The substrate only sets the lattice in the plane. Strain is positive under tension, against a lattice that in an alloy is interpolated linearly between calculated ones.", "barriers_from_the_first_layer_into_the_second_eV": {"r²SCAN": {"electrons": -0.7, "holes": 0.126}, "HSE06": {"electrons": -0.692, "holes": 0.091}, "dielectric-dependent hybrid": {"electrons": -0.772, "holes": -0.055}, "that hybrid with spin–orbit coupling": {"electrons": -0.772, "holes": -0.054}}, "calculated_alignment": "between straddling and staggered, as one barrier is under 0.1 eV", "layers": [{"material": "β-Al₁.₂₅Ga₀.₇₅O₃", "is_an_ordered_model_of_an_alloy": true, "strains_along_the_cell_vectors_in_the_plane_percent": [2.09, 2.33], "principal_strains_in_the_plane_percent": [2.06, 2.43], "strain_along_the_growth_percent": -1.56, "mean_bonds_A": {"Al–O": 1.946, "Al–O in tetrahedra": 1.797, "Ga–O in tetrahedra": 1.852}, "electronic_permittivity_r2scan": 3.28, "share_of_exact_exchange": 0.305, "orbitals_of_the_edges_r2scan": {"valence": {"O 2p": 0.98, "Al 3p": 0.006, "Ga 4p": 0.006}, "conduction": {"O 2s": 0.295, "O 2p": 0.07, "Al 3s": 0.232, "Al 3p": 0.006, "Ga 4s": 0.376, "Ga 4p": 0.022}}, "gap_eV": {"r²SCAN": 3.914, "HSE06": 5.047, "dielectric-dependent hybrid": 6.367, "that hybrid with spin–orbit coupling": 6.367}, "structure_before_relaxing_A": {"symbols": ["O", "O", "O", "O", "O", "O", "O", "O", "O", "O", "O", "O", "Al", "Al", "Al", "Al", "Al", "Ga", "Ga", "Ga"], "cell": [[5.809, 0.0, 0.0], [-2.925066, 11.899769, 0.0], [0.0, 0.0, 2.918885]], "positions": [[0.156354, 1.963462, 0.0], [2.764431, 2.05866, 0.0], [0.04208, 5.902285, 0.0], [2.841854, 5.997484, 0.0], [0.119503, 9.841109, 0.0], [2.72758, 9.936307, 0.0], [4.304387, 0.047599, 1.459442], [1.582036, 3.891225, 1.459442], [4.190113, 3.986423, 1.459442], [-1.306179, 7.913346, 1.459442], [1.301898, 8.008545, 1.459442], [-1.420453, 11.85217, 1.459442], [2.990452, 4.045922, 0.0], [-0.106518, 7.853848, 0.0], [1.356015, 1.903963, 1.459442], [1.527919, 9.995806, 1.459442], [4.354899, 1.070979, 0.0], [-1.470965, 10.82879, 0.0], [-0.008432, 4.878905, 1.459442], [2.892366, 7.020864, 1.459442]]}, "structure_after_relaxing_A": {"symbols": ["O", "O", "O", "O", "O", "O", "O", "O", "O", "O", "O", "O", "Al", "Al", "Al", "Al", "Al", "Ga", "Ga", "Ga"], "cell": [[5.809, 0.0, 0.0], [-2.925066, 11.899769, 0.0], [0.0, 0.0, 2.911936]], "positions": [[0.163925, 1.878439, 0.0], [2.797499, 2.056325, 0.0], [0.053176, 5.965688, 0.0], [2.836162, 5.921722, 0.0], [0.130848, 9.830662, 0.0], [2.664833, 9.999186, 0.0], [4.303023, 0.070143, 1.455968], [1.584389, 3.829642, 1.455968], [4.149592, 4.006646, 1.455968], [-1.25969, 7.895209, 1.455968], [1.298085, 8.052184, 1.455968], [-1.403967, 11.906521, 1.455968], [2.960225, 4.025649, 0.0], [-0.058758, 7.851049, 0.0], [1.377301, 1.873881, 1.455968], [1.480697, 10.052212, 1.455968], [4.361417, 1.082642, 0.0], [-1.487827, 10.809181, 0.0], [-0.015688, 4.853231, 1.455968], [2.904098, 7.037479, 1.455968]]}}, {"material": "β-Al₀.₇₅In₀.₂₅GaO₃", "is_an_ordered_model_of_an_alloy": true, "strains_along_the_cell_vectors_in_the_plane_percent": [0.33, -0.11], "principal_strains_in_the_plane_percent": [-0.4, 0.45], "strain_along_the_growth_percent": -0.47, "mean_bonds_A": {"In–O": 2.131, "Al–O": 1.947, "Ga–O in tetrahedra": 1.845}, "electronic_permittivity_r2scan": 3.49, "share_of_exact_exchange": 0.286, "orbitals_of_the_edges_r2scan": {"valence": {"O 2p": 0.982, "Ga 3d": 0.01}, "conduction": {"O 2s": 0.293, "O 2p": 0.073, "In 5s": 0.152, "Al 3s": 0.122, "Ga 4s": 0.344, "Ga 4p": 0.009}}, "gap_eV": {"r²SCAN": 3.34, "HSE06": 4.446, "dielectric-dependent hybrid": 5.54, "that hybrid with spin–orbit coupling": 5.541}, "structure_before_relaxing_A": {"symbols": ["O", "O", "O", "O", "O", "O", "O", "O", "O", "O", "O", "O", "In", "Al", "Al", "Al", "Ga", "Ga", "Ga", "Ga"], "cell": [[5.809, 0.0, 0.0], [-2.925066, 11.899769, 0.0], [0.0, 0.0, 3.036584]], "positions": [[0.156354, 1.963462, 0.0], [2.764431, 2.05866, 0.0], [0.04208, 5.902285, 0.0], [2.841854, 5.997484, 0.0], [0.119503, 9.841109, 0.0], [2.72758, 9.936307, 0.0], [4.304387, 0.047599, 1.518292], [1.582036, 3.891225, 1.518292], [4.190113, 3.986423, 1.518292], [-1.306179, 7.913346, 1.518292], [1.301898, 8.008545, 1.518292], [-1.420453, 11.85217, 1.518292], [2.990452, 4.045922, 0.0], [-0.106518, 7.853848, 0.0], [1.356015, 1.903963, 1.518292], [1.527919, 9.995806, 1.518292], [4.354899, 1.070979, 0.0], [-1.470965, 10.82879, 0.0], [-0.008432, 4.878905, 1.518292], [2.892366, 7.020864, 1.518292]]}, "structure_after_relaxing_A": {"symbols": ["O", "O", "O", "O", "O", "O", "O", "O", "O", "O", "O", "O", "In", "Al", "Al", "Al", "Ga", "Ga", "Ga", "Ga"], "cell": [[5.809, 0.0, 0.0], [-2.925066, 11.899769, 0.0], [0.0, 0.0, 3.022739]], "positions": [[0.15985, 1.788533, 0.0], [2.67447, 1.894332, 0.0], [0.103557, 6.046515, 0.0], [2.884004, 6.193272, 0.0], [0.131325, 9.831869, 0.0], [2.664184, 9.924604, 0.0], [4.281966, -0.064807, 1.511369], [1.447358, 3.770588, 1.511369], [4.373419, 3.959601, 1.511369], [-1.195848, 7.972576, 1.511369], [1.287106, 8.108012, 1.511369], [-1.465964, 11.813845, 1.511369], [2.966669, 4.07, 0.0], [-0.04586, 7.923644, 0.0], [1.293832, 1.773036, 1.511369], [1.485024, 10.006735, 1.511369], [4.314647, 0.98351, 0.0], [-1.50261, 10.774258, 0.0], [0.042886, 4.99252, 1.511369], [2.939327, 7.235049, 1.511369]]}}], "superlattice": {"thicknesses_A": {"β-Al₀.₇₅In₀.₂₅GaO₃": 10.6, "β-Al₁.₂₅Ga₀.₇₅O₃": 10.2}, "atoms_held": [2, 5, 9, 12, 16, 19, 22, 25, 29, 32, 36, 39, 44, 47, 50, 53, 58, 61, 64, 67, 71, 74, 78, 81, 85, 88, 93, 96, 100, 103, 107, 110, 113, 116, 121, 124, 127, 130, 135, 138], "structure_before_relaxing_A": {"symbols": ["O", "O", "O", "O", "O", "O", "O", "O", "O", "O", "O", "O", "O", "O", "O", "O", "O", "O", "O", "O", "O", "O", "O", "O", "O", "O", "O", "O", "O", "O", "O", "O", "O", "O", "O", "O", "O", "O", "O", "O", "O", "O", "In", "In", "In", "In", "Al", "Al", "Al", "Al", "Al", "Al", "Al", "Al", "Al", "Al", "Ga", "Ga", "Ga", "Ga", "Ga", "Ga", "Ga", "Ga", "Ga", "Ga", "Ga", "Ga", "Ga", "Ga", "O", "O", "O", "O", "O", "O", "O", "O", "O", "O", "O", "O", "O", "O", "O", "O", "O", "O", "O", "O", "O", "O", "O", "O", "O", "O", "O", "O", "O", "O", "O", "O", "O", "O", "O", "O", "O", "O", "O", "O", "O", "O", "Al", "Al", "Al", "Al", "Al", "Al", "Al", "Al", "Al", "Al", "Al", "Al", "Al", "Al", "Al", "Al", "Al", "Ga", "Ga", "Ga", "Ga", "Ga", "Ga", "Ga", "Ga", "Ga", "Ga", "Ga"], "cell": [[5.809, 0.0, 0.0], [-2.925066, 11.899769, 0.0], [0.0, 0.0, 20.771362]], "positions": [[0.15985, 1.788533, 0.0], [0.15985, 1.788533, 3.022739], [0.15985, 1.788533, 6.045478], [0.15985, 1.788533, 9.068217], [2.67447, 1.894332, 3.022739], [2.67447, 1.894332, 6.045478], [2.67447, 1.894332, 9.068217], [0.103557, 6.046515, 0.0], [0.103557, 6.046515, 3.022739], [0.103557, 6.046515, 6.045478], [0.103557, 6.046515, 9.068217], [2.884004, 6.193272, 3.022739], [2.884004, 6.193272, 6.045478], [2.884004, 6.193272, 9.068217], [0.131325, 9.831869, 0.0], [0.131325, 9.831869, 3.022739], [0.131325, 9.831869, 6.045478], [0.131325, 9.831869, 9.068217], [2.664184, 9.924604, 3.022739], [2.664184, 9.924604, 6.045478], [2.664184, 9.924604, 9.068217], [1.3569, 11.834962, 1.511369], [1.3569, 11.834962, 4.534108], [1.3569, 11.834962, 7.556847], [1.447358, 3.770588, 1.511369], [1.447358, 3.770588, 4.534108], [1.447358, 3.770588, 7.556847], [1.447358, 3.770588, 10.579586], [4.373419, 3.959601, 1.511369], [4.373419, 3.959601, 4.534108], [4.373419, 3.959601, 7.556847], [-1.195848, 7.972576, 1.511369], [-1.195848, 7.972576, 4.534108], [-1.195848, 7.972576, 7.556847], [-1.195848, 7.972576, 10.579586], [1.287106, 8.108012, 1.511369], [1.287106, 8.108012, 4.534108], [1.287106, 8.108012, 7.556847], [-1.465964, 11.813845, 1.511369], [-1.465964, 11.813845, 4.534108], [-1.465964, 11.813845, 7.556847], [-1.465964, 11.813845, 10.579586], [2.966669, 4.07, 0.0], [2.966669, 4.07, 3.022739], [2.966669, 4.07, 6.045478], [2.966669, 4.07, 9.068217], [-0.04586, 7.923644, 3.022739], [-0.04586, 7.923644, 6.045478], [-0.04586, 7.923644, 9.068217], [1.293832, 1.773036, 1.511369], [1.293832, 1.773036, 4.534108], [1.293832, 1.773036, 7.556847], [1.485024, 10.006735, 1.511369], [1.485024, 10.006735, 4.534108], [1.485024, 10.006735, 7.556847], [1.485024, 10.006735, 10.579586], [4.314647, 0.98351, 0.0], [4.314647, 0.98351, 3.022739], [4.314647, 0.98351, 6.045478], [4.314647, 0.98351, 9.068217], [-1.50261, 10.774258, 3.022739], [-1.50261, 10.774258, 6.045478], [-1.50261, 10.774258, 9.068217], [0.042886, 4.99252, 1.511369], [0.042886, 4.99252, 4.534108], [0.042886, 4.99252, 7.556847], [2.939327, 7.235049, 1.511369], [2.939327, 7.235049, 4.534108], [2.939327, 7.235049, 7.556847], [2.939327, 7.235049, 10.579586], [0.163925, 1.878439, 12.035554], [0.163925, 1.878439, 14.94749], [0.163925, 1.878439, 17.859426], [2.797499, 2.056325, 12.035554], [2.797499, 2.056325, 14.94749], [2.797499, 2.056325, 17.859426], [2.797499, 2.056325, 0.0], [0.053176, 5.965688, 12.035554], [0.053176, 5.965688, 14.94749], [0.053176, 5.965688, 17.859426], [2.836162, 5.921722, 12.035554], [2.836162, 5.921722, 14.94749], [2.836162, 5.921722, 17.859426], [2.836162, 5.921722, 0.0], [0.130848, 9.830662, 12.035554], [0.130848, 9.830662, 14.94749], [0.130848, 9.830662, 17.859426], [2.664833, 9.999186, 12.035554], [2.664833, 9.999186, 14.94749], [2.664833, 9.999186, 17.859426], [2.664833, 9.999186, 0.0], [4.303023, 0.070143, 10.579587], [4.303023, 0.070143, 13.491522], [4.303023, 0.070143, 16.403458], [4.303023, 0.070143, 19.315394], [1.584389, 3.829642, 13.491522], [1.584389, 3.829642, 16.403458], [1.584389, 3.829642, 19.315394], [4.149592, 4.006646, 10.579587], [4.149592, 4.006646, 13.491522], [4.149592, 4.006646, 16.403458], [4.149592, 4.006646, 19.315394], [-1.25969, 7.895209, 13.491522], [-1.25969, 7.895209, 16.403458], [-1.25969, 7.895209, 19.315394], [1.298085, 8.052184, 10.579587], [1.298085, 8.052184, 13.491522], [1.298085, 8.052184, 16.403458], [1.298085, 8.052184, 19.315394], [1.521099, 0.006752, 13.491522], [1.521099, 0.006752, 16.403458], [1.521099, 0.006752, 19.315394], [2.960225, 4.025649, 12.035554], [2.960225, 4.025649, 14.94749], [2.960225, 4.025649, 17.859426], [-0.058758, 7.851049, 12.035554], [-0.058758, 7.851049, 14.94749], [-0.058758, 7.851049, 17.859426], [-0.058758, 7.851049, 0.0], [1.377301, 1.873881, 10.579587], [1.377301, 1.873881, 13.491522], [1.377301, 1.873881, 16.403458], [1.377301, 1.873881, 19.315394], [1.480697, 10.052212, 13.491522], [1.480697, 10.052212, 16.403458], [1.480697, 10.052212, 19.315394], [4.361417, 1.082642, 12.035554], [4.361417, 1.082642, 14.94749], [4.361417, 1.082642, 17.859426], [-1.487827, 10.809181, 12.035554], [-1.487827, 10.809181, 14.94749], [-1.487827, 10.809181, 17.859426], [-1.487827, 10.809181, 0.0], [-0.015688, 4.853231, 10.579587], [-0.015688, 4.853231, 13.491522], [-0.015688, 4.853231, 16.403458], [-0.015688, 4.853231, 19.315394], [2.904098, 7.037479, 13.491522], [2.904098, 7.037479, 16.403458], [2.904098, 7.037479, 19.315394]]}, "structure_after_relaxing_A": {"symbols": ["O", "O", "O", "O", "O", "O", "O", "O", "O", "O", "O", "O", "O", "O", "O", "O", "O", "O", "O", "O", "O", "O", "O", "O", "O", "O", "O", "O", "O", "O", "O", "O", "O", "O", "O", "O", "O", "O", "O", "O", "O", "O", "In", "In", "In", "In", "Al", "Al", "Al", "Al", "Al", "Al", "Al", "Al", "Al", "Al", "Ga", "Ga", "Ga", "Ga", "Ga", "Ga", "Ga", "Ga", "Ga", "Ga", "Ga", "Ga", "Ga", "Ga", "O", "O", "O", "O", "O", "O", "O", "O", "O", "O", "O", "O", "O", "O", "O", "O", "O", "O", "O", "O", "O", "O", "O", "O", "O", "O", "O", "O", "O", "O", "O", "O", "O", "O", "O", "O", "O", "O", "O", "O", "O", "O", "Al", "Al", "Al", "Al", "Al", "Al", "Al", "Al", "Al", "Al", "Al", "Al", "Al", "Al", "Al", "Al", "Al", "Ga", "Ga", "Ga", "Ga", "Ga", "Ga", "Ga", "Ga", "Ga", "Ga", "Ga"], "cell": [[5.809, 0.0, 0.0], [-2.925066, 11.899769, 0.0], [0.0, 0.0, 20.771362]], "positions": [[0.164873, 1.849392, 0.031848], [0.156105, 1.803492, 3.036716], [0.15985, 1.788533, 6.045478], [0.163578, 1.842115, 9.064098], [2.672629, 1.900398, 3.041479], [2.67447, 1.894332, 6.045478], [2.683551, 1.910508, 9.05437], [0.075315, 6.003458, 0.013381], [0.1022, 6.046414, 3.028927], [0.103557, 6.046515, 6.045478], [0.075024, 5.995398, 9.081082], [2.884714, 6.18836, 3.038459], [2.884004, 6.193272, 6.045478], [2.864817, 6.167355, 9.022532], [0.131552, 9.835505, 0.025425], [0.133533, 9.836683, 3.031753], [0.131325, 9.831869, 6.045478], [0.129147, 9.830508, 9.072961], [2.666005, 9.919276, 3.032722], [2.664184, 9.924604, 6.045478], [2.658187, 9.956942, 9.054204], [1.357639, 11.846311, 1.527625], [1.3569, 11.834962, 4.534108], [1.355358, 11.842135, 7.562897], [1.461894, 3.77592, 1.516122], [1.447358, 3.770588, 4.534108], [1.461197, 3.773285, 7.569459], [1.524262, 3.798208, 10.695026], [4.380815, 3.937943, 1.504912], [4.373419, 3.959601, 4.534108], [4.368919, 3.949772, 7.57556], [-1.19559, 7.977383, 1.53305], [-1.195848, 7.972576, 4.534108], [-1.193681, 7.969701, 7.556839], [-1.231871, 7.932327, 10.553747], [1.281744, 8.107277, 1.53078], [1.287106, 8.108012, 4.534108], [1.283644, 8.106696, 7.558679], [-1.467858, 11.833546, 1.543955], [-1.465964, 11.813845, 4.534108], [-1.46643, 11.828188, 7.5456], [-1.437404, 11.856931, 10.532891], [2.9853, 4.075326, -0.019627], [2.973272, 4.072946, 3.019668], [2.966669, 4.07, 6.045478], [2.985704, 4.069342, 9.115888], [-0.042658, 7.922803, 3.03275], [-0.04586, 7.923644, 6.045478], [-0.051319, 7.894806, 9.069409], [1.303074, 1.795004, 1.538456], [1.293832, 1.773036, 4.534108], [1.302819, 1.792219, 7.548273], [1.479381, 10.013886, 1.53503], [1.485024, 10.006735, 4.534108], [1.481883, 10.009534, 7.552815], [1.481891, 10.026028, 10.547775], [4.331914, 1.007474, 0.029061], [4.313785, 0.997001, 3.034951], [4.314647, 0.98351, 6.045478], [4.330085, 0.997299, 9.069287], [-1.503275, 10.771278, 3.03523], [-1.50261, 10.774258, 6.045478], [-1.498514, 10.784488, 9.046667], [0.048322, 4.976624, 1.532793], [0.042886, 4.99252, 4.534108], [0.045661, 4.977688, 7.548871], [2.938478, 7.247804, 1.545109], [2.939327, 7.235049, 4.534108], [2.938728, 7.239072, 7.546138], [2.918256, 7.131096, 10.571372], [0.161171, 1.820908, 12.02777], [0.163925, 1.878439, 14.94749], [0.162533, 1.833813, 17.855433], [2.794908, 2.032215, 12.032258], [2.797499, 2.056325, 14.94749], [2.79168, 2.036582, 17.862965], [2.683592, 1.915068, 0.046902], [0.073864, 6.011311, 12.044021], [0.053176, 5.965688, 14.94749], [0.076289, 6.010497, 17.832378], [2.841575, 5.947933, 11.994561], [2.836162, 5.921722, 14.94749], [2.843204, 5.950057, 17.892202], [2.866437, 6.170686, 0.07688], [0.127894, 9.824338, 12.037066], [0.130848, 9.830662, 14.94749], [0.130213, 9.831025, 17.843899], [2.665641, 9.965892, 12.022104], [2.664833, 9.999186, 14.94749], [2.67141, 9.967342, 17.859022], [2.660874, 9.955783, 0.043039], [4.289213, -0.003761, 10.615863], [4.302254, 0.059666, 13.498951], [4.303023, 0.070143, 16.403458], [4.293449, 0.000649, 19.261983], [1.583579, 3.830402, 13.49893], [1.584389, 3.829642, 16.403458], [1.525011, 3.805391, 19.184276], [4.259064, 3.984976, 10.761014], [4.150629, 4.018925, 13.520657], [4.149592, 4.006646, 16.403458], [4.264156, 3.982664, 19.123923], [-1.263789, 7.897335, 13.489709], [-1.25969, 7.895209, 16.403458], [-1.230644, 7.939795, 19.321785], [1.291772, 8.081128, 10.554475], [1.29934, 8.055044, 13.493176], [1.298085, 8.052184, 16.403458], [1.291805, 8.085359, 19.321683], [1.519723, -0.010355, 13.477349], [1.521099, 0.006752, 16.403458], [1.48995, -0.037394, 19.341118], [2.957537, 4.017951, 12.088822], [2.960225, 4.025649, 14.94749], [2.954067, 4.023624, 17.808636], [-0.057802, 7.880263, 12.033824], [-0.058758, 7.851049, 14.94749], [-0.052912, 7.878873, 17.848373], [-0.049547, 7.900751, 0.027098], [1.334977, 1.817618, 10.556639], [1.372839, 1.852561, 13.481922], [1.377301, 1.873881, 16.403458], [1.340302, 1.822347, 19.316525], [1.482301, 10.047577, 13.488881], [1.480697, 10.052212, 16.403458], [1.483149, 10.031876, 19.32586], [4.350989, 1.057232, 12.035124], [4.361417, 1.082642, 14.94749], [4.353015, 1.073667, 17.854343], [-1.494512, 10.790836, 12.014885], [-1.487827, 10.809181, 14.94749], [-1.491831, 10.799847, 17.860154], [-1.497745, 10.78513, 0.04806], [0.016741, 4.914304, 10.584174], [-0.016053, 4.868486, 13.481505], [-0.015688, 4.853231, 16.403458], [0.017178, 4.917275, 19.289124], [2.901889, 7.036191, 13.482682], [2.904098, 7.037479, 16.403458], [2.919998, 7.140751, 19.304744]]}}, "run_times": ["r²SCAN relaxation of a strained layer in the DFT code, 2 runs (20 atoms): 55 to 59 s each on 16 vCPUs (AMD EPYC).", "r²SCAN bands and permittivity of a strained layer in the DFT code, 2 runs (20 atoms): 262 to 622 s each on 16 vCPUs (AMD EPYC, Intel Xeon).", "r²SCAN, HSE06, dielectric-dependent hybrid and spin–orbit levels of a strained layer in the DFT code, 2 runs (20 atoms): 74 to 78 s each on 16 vCPUs (AMD EPYC).", "r²SCAN relaxation of the superlattice (140 atoms): 83 s on 16 vCPUs (AMD EPYC)."]}